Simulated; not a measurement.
{"formula": "ScInBr4", "space_group": "C2/m", "property": "refractive index and optical absorption", "method": {"name": "r²SCAN+rVV10 by independent particles, moved to HSE06's gap, without excitons, local fields, phonons or spin–orbit coupling", "program": "dft", "known_error": "In our tests on 54 crystals with direct gaps over 1.2 eV, it missed the refractive index measured below the gap by 3% on average, while Abbe numbers were about a quarter too high, and absorption near the edge was often only half the measured."}, "notes": ["Local fields would lower the index and the absorption most for light polarised perpendicular to its layers. In our tests on four layered semiconductors, that index less the one within the layers was 0.2 to 0.6 too high, so a large birefringence may be half the real one, and a small one many times too small or of the wrong sign.", "The onsets share the error of HSE06's gap. In our tests on 31 oxides and halides of Zn, Cd, Ga, In, Ge, Sn or Sb, HSE06's gap was nearly always narrower than the measured one, by 0.55 eV on average.", "Coordinates of k are in the reciprocal axes of the conventional cell.", "The remaining notes are on the crystal's structure and ground state.", "The gap of a halide in r²SCAN+rVV10 is typically 25 to 35% too narrow, by our tests."], "structure": {"cell": {"a": 12.365, "b": 3.932, "c": 8.118, "beta": 106.42}, "sites": [["Sc", "2a", 0, 0, 0], ["In", "2d", 0, 0.5, 0.5], ["Br", "4i", 0.1371, 0, 0.3092], ["Br", "4i", 0.3789, 0, 0.0891]], "relaxed_in": "r²SCAN+rVV10", "starting_structure": "a calculated one from the Alexandria database"}, "values": {"refractive_index_at_long_wavelengths": 2.15, "electronic_permittivity": 4.61, "refractive_index_at_589_nm": 2.29, "refractive_index_at_589_nm_by_polarisation": {"perpendicular to the bc plane": 2.12, "along b": 2.26, "along c": 2.49}, "birefringence_at_long_wavelengths": 0.249, "birefringence_at_589_nm": 0.367, "abbe_number": null, "onset_of_direct_absorption_at_1_per_μm_eV": 2.99, "onset_above_band_gap_eV": 0.67, "onset_of_direct_absorption_at_10_per_μm_eV": 3.28, "direct_absorption_at_589_nm_per_μm": 0, "efficiency_of_an_ideal_solar_cell_0.5_μm_thick_by_direct_absorption_percent": 6.2}, "ground_state": {"method": "r²SCAN+rVV10", "program": "dft", "energy_above_hull_meV_per_atom": 50, "magnetic_order": "none"}, "notes_on_the_results": {"notes": ["Every transition is moved up by 0.72 eV, which makes the least direct gap 2.36 eV, as in HSE06. The band gap in HSE06 is 2.32 eV, and without phonons nothing is absorbed between the two.", "The transition across r²SCAN+rVV10's least direct gap, at the zone-boundary point k = (1, 0, −0.5), is weak: its Kane energy 2|p|²/m is 0.07 eV, as a mean over polarisations. The first transition at that point whose mean Kane energy is 1 eV or more lies 0.95 eV higher.", "Direct absorption that is under 1 per μm, but can still matter in a thick piece, begins at the least direct gap of 2.36 eV.", "Some polarisation reaches 1 per μm at 2.81 eV, and at 3.24 eV all of them do, a spread of 0.43 eV. The first polarisation lies at 32° from a and the last nearly perpendicular to the bc plane, 53° apart.", "Up to 9 eV, the mean ε₂, smoothed by 0.1 eV, has peaks of 5.9 at 3.5 eV, 5.4 at 5.7 eV and 7.4 at 6.5 eV.", "The mean index rises by 0.1498 from 656 to 486 nm, for an Abbe number of 8.6, which doesn't count, since the crystal absorbs at or near those wavelengths.", "Sunlight (AM1.5G) offers 8.6 mA/cm² above the band gap of 2.32 eV, of which a film 500 nm thick on a mirror, with no reflection at its front, absorbs 3.4. With only the radiative loss of a perfect absorber with that gap, a film's efficiency would be 6.2%."]}, "run_times": {"this_property": ["HSE06 single point with band energies (6 atoms, 60 k-points, bands at 5 k-points): 6 s on 16 vCPUs (AMD EPYC).", "r²SCAN+rVV10 single point with independent-particle optics (6 atoms, 108 k-points, 65 bands, k·p interpolation between the k-points): 46 s on 4 vCPUs (Intel Xeon).", "r²SCAN+rVV10 single point with independent-particle optics (6 atoms, 108 k-points, 1 k-point for the optics, 18 empty bands): 28 s on 4 vCPUs (Intel Xeon).", "Together these used 6.5 vCPU-minutes."]}}